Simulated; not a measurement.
{"formula": "LaCe3Ac4N8", "space_group": "R-3m", "property": "plasma frequency and Fermi velocity", "method": {"name": "r²SCAN", "program": "The DFT code and BoltzTraP2 26.3.1", "known_error": "In our tests on 28 metals, its plasma frequencies missed the measured ones by 13% in the median and were mostly too high, most of all in the magnets Fe and FeSn, at 1.7 and 2.6 times the measured."}, "notes": ["BoltzTraP2 interpolated the bands from 189 irreducible k-points. The sums over the Fermi surface are at 300 K, without spin–orbit coupling. The plasma frequency is Drude's, unscreened. All electrons are taken to have one mean free path λ, which isn't calculated. Correlations that make electrons heavier are left out.", "These are the figures of the magnetic order that is given, and can change much with that order.", "Where Ce's 4f states lie at the Fermi level, their correlation can make the real velocity and plasma frequency far lower.", "The remaining notes are on the crystal's structure and ground state.", "r²SCAN leaves the 4f electron of trivalent Ce at the Fermi level, which can make an insulator a metal. A partly filled 4f shell has several states in r²SCAN, and a calculation can end in one that is up to 0.1 eV per atom above the lowest.", "r²SCAN can give a metal moments that are too large, or that the real one lacks, and can choose the wrong order."], "caution": "The crystal's structure or ground state is in some doubt; see the notes after the results.", "structure": {"cell": {"a": 7.501, "c": 18.507}, "sites": [["La", "3a", 0, 0, 0], ["Ce", "9e", 0.5, 0, 0], ["Ac", "3b", 0, 0, 0.5], ["Ac", "9d", 0.5, 0, 0.5], ["N", "6c", 0, 0, 0.2582], ["N", "18h", 0.1623, 0.8377, 0.591]], "relaxed_in": "r²SCAN", "starting_structure": "a calculated one from the Alexandria database"}, "values": {"plasma_frequency_eV": 2.4, "rms_fermi_velocity_1e5_m_per_s": 2.68, "resistivity_times_mean_free_path_1e-16_ohm_m2": 34.5, "lowest_plasma_frequency_eV": 2.3, "highest_plasma_frequency_eV": 2.45, "resistivity_times_mean_free_path_along_best_axis_1e-16_ohm_m2": 32.5, "resistivity_times_mean_free_path_along_worst_axis_1e-16_ohm_m2": 39.2, "spin_polarisation_of_current_percent": -51}, "ground_state": {"method": "r²SCAN", "program": "dft", "energy_above_hull_meV_per_atom": 33, "magnetic_order": "ferromagnetic", "kind_of_order_is_decided_in_this_method": false}, "notes_on_the_results": {"notes": ["The plasma frequency is 2.45 eV in the ab plane and 2.30 along c, with a root mean square of 2.40.", "The resistivity times λ is 32.5 × 10⁻¹⁶ Ω m² in the ab plane and 39.2 along c, with a harmonic mean of 34.5.", "The mean plasma frequency is 1.19 eV for the majority spin and 2.08 eV for the minority spin, which add in squares. In these sums the two spins have 0.49 and 0.09 states per eV and atom, with root-mean-square velocities of 1.45 and 5.96 × 10⁵ m/s. With one relaxation time, the current's spin polarisation is 51%, in favour of the minority spin.", "The remaining notes are on the crystal's structure and ground state.", "The magnetic order is undecided, since the lowest states are too close to rank with confidence."]}, "run_times": {"this_property": ["r²SCAN single point with band energies, 5 runs (16 atoms, 784 k-points, spin-polarised): from 3.1 min (bands at 189 k-points) to 4.4 min (bands at 320 k-points) on 16 vCPUs (Intel Xeon), summing to 19 min.", "BoltzTraP2, band interpolation and Boltzmann transport, 3 runs (16 atoms, 9 bands): from 4 s (189 irreducible k-points) to 6 s (85 irreducible k-points) on 4 vCPUs (AMD EPYC), summing to 16 s.", "Together these used 5.0 vCPU-hours."]}}